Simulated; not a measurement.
{"formula": "CaAgZn", "space_group": "C2/m", "property": "electric field gradients and quadrupole couplings", "method": {"name": "r²SCAN", "program": "dft", "known_error": "In our tests on 74 crystals, 83 quadrupole couplings of various elements lay typically 10% from the measured ones, and within 25% four times in five, though small ones can be far off."}, "notes": ["The gradients are for atoms at rest. Vzz is the tensor's principal value of largest size. A coupling is the size of eQVzz/h, for the isotope's tabulated quadrupole moment Q (Stone, IAEA, INDC(NDS)-0833, 2021)."], "caution": "Some of these results are doubtful; see the notes after them.", "values": {"sites": {"Ca": {"Vzz_1e21_V_per_m2": 0.34, "asymmetry": 0.28, "isotope": "43Ca", "quadrupole_coupling_size_MHz": 0.34, "highest_NQR_line_MHz": 0.072}, "Ag": {"Vzz_1e21_V_per_m2": 3.38, "asymmetry": 0.37}, "Zn": {"Vzz_1e21_V_per_m2": 2.7, "asymmetry": 0.18, "Vzz_axis": "at 88° to its shortest bond (to Zn)", "isotope": "67Zn", "quadrupole_coupling_size_MHz": 7.97, "highest_NQR_line_MHz": 2.38}}}, "structure": {"cell": {"a": 10.657, "b": 4.596, "c": 7.346, "beta": 133.28}, "sites": [["Ca", "4i", 0.0513, 0, 0.3045], ["Ag", "4i", 0.3283, 0, 0.2627], ["Zn", "4i", 0.3421, 0, 0.8983]], "relaxed_in": "r²SCAN", "starting_structure": "a calculated one from the Materials Project"}, "ground_state": {"method": "r²SCAN", "program": "dft", "energy_above_hull_meV_per_atom": 3, "magnetic_order": "none"}, "notes_on_the_results": {"notes": ["At Ca and Ag, a coarser mesh of k-points may change the gradient by up to a quarter, or by 0.04 × 10²¹ V/m² where it is small."]}, "run_times": {"this_property": ["r²SCAN single point with electric field gradients, 2 runs (6 atoms): 24 s (3,072 k-points) and 27 s (1,440 k-points) on 16 vCPUs."]}}